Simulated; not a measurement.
{"formula": "NaYTiO4", "space_group": "Pbcm", "property": "spin–orbit splittings at the band edges", "method": {"name": "r²SCAN with spin–orbit coupling", "program": "dft", "known_error": "In our tests on 11 semiconductors with no atom heavier than tellurium, r²SCAN's split-off energies were typically 5% under the measured ones (in Carrier and Wei, arXiv:cond-mat/0403409), while its gaps are usually too narrow, and its spin splittings have had only one test against measurement (Sakano et al., arXiv:1205.3005)."}, "notes": ["The bands, and so the gap, were made self-consistent with spin–orbit coupling, with no atom moved.", "The crystal has an inversion, which with time reversal keeps every level twofold, so no band's spins are split.", "The remaining notes are on the crystal's structure and ground state.", "The gap in r²SCAN is typically 20 to 30% too narrow, by our tests."], "values": {"r²SCAN_gap_without_the_coupling_eV": 2.97, "r²SCAN_gap_with_the_coupling_eV": 2.96, "valence_top_at": "Γ", "conduction_bottom_at": "Γ", "valence_spin_splitting_meV": 0, "valence_spin_splitting_coefficient_α_eV_Å": 0, "conduction_spin_splitting_meV": 0, "conduction_spin_splitting_coefficient_α_eV_Å": 0}, "structure": {"cell": {"a": 12.363, "b": 5.375, "c": 5.243}, "sites": [["Na", "4d", 0.0865, 0.0033, 0.25], ["Y", "4d", 0.3937, 0.0248, 0.25], ["Ti", "4d", 0.2366, 0.5089, 0.25], ["O", "4c", 0.2566, 0.25, 0], ["O", "4c", 0.7113, 0.25, 0], ["O", "4d", 0.0969, 0.5482, 0.25], ["O", "4d", 0.4355, 0.4305, 0.25]], "relaxed_in": "r²SCAN", "starting_structure": "a calculated one from the Materials Project"}, "ground_state": {"method": "r²SCAN", "program": "dft", "energy_above_hull_meV_per_atom": 21, "magnetic_order": "none"}, "notes_on_the_results": {"notes": ["Without the coupling, neither edge is a threefold level that lies clear of the other bands, so no split-off energy is given."]}, "run_times": {"this_property": ["r²SCAN+SOC single point with band energies (28 atoms, 36 k-points, with a search for the band edges over many further k-points): 23 s on 16 vCPUs (AMD EPYC)."]}}